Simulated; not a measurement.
{"formula": "MgCo6As3P", "space_group": "P-6m2", "property": "plasma frequency and Fermi velocity", "method": {"name": "r²SCAN", "program": "The DFT code and BoltzTraP2 26.3.1", "known_error": "In our tests on 28 metals, its plasma frequencies missed the measured ones by 13% in the median and were mostly too high, most of all in the magnets Fe and FeSn, at 1.7 and 2.6 times the measured."}, "notes": ["BoltzTraP2 interpolated the bands from 924 irreducible k-points. The sums over the Fermi surface are at 300 K, without spin–orbit coupling, averaged over magnetic domains. The plasma frequency is Drude's, unscreened. All electrons are taken to have one mean free path λ, which isn't calculated. Correlations that make electrons heavier are left out.", "These are the figures of the magnetic order that is given, and can change much with that order.", "The remaining notes are on the crystal's structure and ground state.", "r²SCAN puts the magnetic metals Cr, Fe and Co too low in energy beside many of their compounds, so one that has been made can seem unstable, most of all where that element is among its competing phases.", "r²SCAN can give a metal moments that are too large, or that the real one lacks, and can choose the wrong order."], "caution": "The crystal's structure or ground state is in some doubt; see the notes after the results.", "values": {"plasma_frequency_eV": 1.54, "rms_fermi_velocity_1e5_m_per_s": 1.98, "resistivity_times_mean_free_path_1e-16_ohm_m2": 44.5, "lowest_plasma_frequency_eV": 0.91, "highest_plasma_frequency_eV": 2.33, "resistivity_times_mean_free_path_along_best_axis_1e-16_ohm_m2": 20.9, "resistivity_times_mean_free_path_along_worst_axis_1e-16_ohm_m2": 102}, "structure": {"cell": {"a": 6.732, "c": 3.456}, "sites": [["Mg", "1a", 0, 0, 0], ["Co", "3j", 0.5303, 0.4697, 0], ["Co", "3k", 0.2066, 0.7934, 0.5], ["As", "3k", 0.8169, 0.1831, 0.5], ["P", "1c", "1/3", "2/3", 0]], "relaxed_in": "r²SCAN", "starting_structure": "a calculated one from the Open Quantum Materials Database"}, "ground_state": {"method": "r²SCAN", "program": "dft", "energy_above_hull_meV_per_atom": 42, "magnetic_order": "antiferromagnetic"}, "notes_on_the_results": {"notes": ["The plasma frequency is 0.91 eV in the ab plane and 2.33 along c, with a root mean square of 1.54. On their own k-mesh, these sums have 0.28 states per eV and atom at the Fermi level.", "The resistivity times λ is 102 × 10⁻¹⁶ Ω m² in the ab plane and 20.9 along c, with a harmonic mean of 44.5.", "The remaining notes are on the crystal's structure and ground state.", "In its magnetic order, a distortion shifts atoms by up to 0.01 Å, which is averaged out in the structure that is given."]}, "run_times": {"this_property": ["r²SCAN single point with band energies, 10 runs (22 atoms, 448 k-points, spin-polarised): from 76 s (bands at 60 k-points) to 3.7 min (bands at 320 k-points) on 16 vCPUs (AMD EPYC), summing to 27 min.", "BoltzTraP2, band interpolation and Boltzmann transport, 4 runs (22 atoms, 18 bands): from 4 s (140 irreducible k-points) to 7 s (924 irreducible k-points) on 4 vCPUs (AMD EPYC), summing to 21 s.", "Together these used 7.3 vCPU-hours."]}}